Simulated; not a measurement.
{"formula": "Ca4Se3S", "space_group": "P2/c", "property": "relaxed structure and formation energy", "method": {"name": "r²SCAN+rVV10", "program": "dft"}, "notes": ["A learned potential took the relaxation's first steps, and DFT finished it. No distortion of lower symmetry was looked for, except any that an order of spins or orbitals brings, so the crystal may be unstable against one.", "The hull is built from a list of measured and predicted phases of these elements, in the same method. Most of those were relaxed by a learned potential and then loosely by DFT, which in a few left the potential's cell as it was.", "A label such as Ca1 counts that element's sites, in the structure's order.", "The formation energy is relative to fcc Ca, trigonal Se and orthorhombic S₈.", "Our list of phases has no other structure of this formula, so none was compared.", "The gap in r²SCAN+rVV10 is typically 20 to 30% too narrow, by our tests."], "values": {"formation_energy_eV_per_atom": -2.367, "energy_above_hull_meV_per_atom": 6, "cohesive_energy_eV_per_atom": 4.87, "band_gap_eV": 2.48, "gap_is_direct": true, "least_direct_gap_eV": 2.48, "density_g_per_cm3": 3.56, "volume_Å3_per_atom": 25.03, "magnetic_order": "none", "dimensions_of_bonding": 3, "is_polar": false, "nearest_neighbours_Å": {"Ca–S": 2.88, "Ca–Se": 2.91}, "neighbours": {"Ca1": "1 S at 2.89 Å and 5 Se at 2.91 to 2.97 Å [CaSSe₅ octahedron]", "Ca2": "2 S at 2.88 Å and 4 Se at 2.92 to 2.98 Å [CaS₂Se₄ octahedron]", "Se1": "6 Ca (2 at 2.91, 2 at 2.96 and 2 at 2.97 Å)", "Se2": "6 Ca (4 at 2.92 and 2 at 2.98 Å)", "Se3": "6 Ca (2 at 2.93 and 4 at 2.94 Å)", "S": "6 Ca (4 at 2.88 and 2 at 2.89 Å)"}, "lowest_mixture_of_other_formulas": [{"formula": "CaSe", "space_group": "Fm-3m", "share_of_atoms": 0.75, "formation_energy_eV_per_atom": -2.337, "structure_is_from": "the Materials Project"}, {"formula": "CaS", "space_group": "Fm-3m", "share_of_atoms": 0.25, "formation_energy_eV_per_atom": -2.485, "structure_is_from": "the Materials Project"}], "energy_above_that_mixture_meV_per_atom": 6}, "structure": {"cell": {"a": 7.165, "b": 8.275, "c": 7.164, "beta": 109.47}, "sites": [["Ca", "4g", 0.2518, 0.129, 0.0043], ["Ca", "4g", 0.2572, 0.3789, 0.4986], ["Se", "2e", 0, 0.1258, 0.25], ["Se", "2e", 0, 0.6243, 0.25], ["Se", "2f", 0.5, 0.8742, 0.25], ["S", "2f", 0.5, 0.3762, 0.25]], "relaxed_in": "r²SCAN+rVV10", "before_relaxation": {"source": "a calculated one from the Alexandria database", "space_group": "P2/c", "cell": {"a": 7.23, "b": 8.351, "c": 7.226, "beta": 109.48}, "sites": [["Ca", "4g", 0.2519, 0.1293, 0.0046], ["Ca", "4g", 0.2575, 0.3792, 0.4984], ["Se", "2e", 0, 0.126, 0.25], ["Se", "2e", 0, 0.6243, 0.25], ["Se", "2f", 0.5, 0.874, 0.25], ["S", "2f", 0.5, 0.3764, 0.25]]}}, "notes_on_the_results": {"notes": ["Through its 5 Se and 1 S, Ca1 shares edges with 12 Ca, and corners with 6 Ca (Ca–S/Se–Ca 179°). Through its 4 Se and 2 S, Ca2 shares edges with 12 Ca, and corners with 6 Ca (Ca–S/Se–Ca 179°).", "The relaxed crystal is itself among the listed phases, one from Alexandria.", "No moments survive from a start with parallel spins.", "The band gap is direct, at Γ."], "on_the_method": {"known_error": "On compounds with a large volume per atom in our tests, it missed measured formation enthalpies by 0.06 eV per atom and volumes by 1.7% on average. Its competing phases and elements may have used any of our builds. Put on one zero, their energies agreed within 0.13 meV per atom in nine of ten, but about one magnetic run in fifty ended in another state."}}, "run_times": {"relaxation_and_ground_state": ["The learned potential PET-MAD, first guess at the structure, which DFT may not use (16 atoms): 14 s on 4 vCPUs (Intel Xeon).", "r²SCAN+rVV10 single point (16 atoms, 24 k-points, spin-polarised): 21 s on 4 vCPUs (AMD EPYC).", "r²SCAN+rVV10 single point (16 atoms, 120 k-points): 15 s on 16 vCPUs (AMD EPYC).", "r²SCAN+rVV10 relaxation (16 atoms, 24 k-points, 5 steps): 11 s on 16 vCPUs (AMD EPYC).", "r²SCAN+rVV10 single point with band energies, 2 runs (16 atoms, 36 k-points): 9 s (bands at 12 k-points) and 13 s (bands at 46 k-points) on 16 vCPUs (AMD EPYC).", "Together these used 15 vCPU-minutes."]}}